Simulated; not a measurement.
{"formula": "Cu2InGaO4", "space_group": "P-3m1", "property": "orbital make-up of the electronic states", "method": {"name": "r²SCAN, with Löwdin's projections of the states", "program": "our DFT code", "known_error": "In our tests on 61 crystals, our DFT code and VASP agreed within 0.05 eV on a centre and 1 point on a share nine times in ten, but another choice of orbitals often changes a share by 10 to 60% of itself, and typically moves a centre by 0.1 eV, or by 0.3 for an early metal's d and 0.7 for a metal's p."}, "notes": ["Our DFT code projects the states on free atoms' orbitals, made orthogonal by Löwdin's method, and our own script averages over energy, so counts and shares are approximate.", "A shell's centre is the mean energy of the middle 80% of its filled states, over all its element's atoms, and its marks are the means around their 10% and 90% points. Its count includes its share of the bonds, so a formally empty shell has one too.", "What a shell has below the lowest energy that is counted, as in the 2s bands of N, O and F, is left out, so its count can be short.", "Energies are from the valence-band top, and states are counted down to −12 eV, or −17 for In 5s and Ga 4s. A shell may have gaps between its marks, so its centre is a mean and needn't be a level. Weight in a distant band can pull a mark far out, and the centre too.", "The shares of the highest filled and the lowest empty state are means over any states that are degenerate with them. Those within 0.3 eV can differ, since a flatter band nearby can outweigh that state.", "These states are calculated without spin–orbit coupling, which would split In 5p.", "The remaining notes are on the crystal's structure and ground state.", "r²SCAN binds monovalent Cu in oxides too weakly against divalent Cu and the metal, by about 0.1 eV for each Cu atom in our test against measurement. So it makes Cu₂O unstable against CuO and Cu, though the real one is stable.", "r²SCAN puts Cu's and Ag's filled d levels too high, so such a compound's gap is typically 0.8 to 1.5 eV too narrow, and can close."], "caution": "Some of these results are doubtful; see the notes after them.", "structure": {"cell": {"a": 3.132, "c": 11.548}, "sites": [["Cu", "2d", "1/3", "2/3", 0.2584], ["In", "1a", 0, 0, 0], ["Ga", "1b", 0, 0, 0.5], ["O", "2d", "1/3", "2/3", 0.0992], ["O", "2d", "1/3", "2/3", 0.4177]], "relaxed_in": "r²SCAN", "starting_structure": "a calculated one from the Open Quantum Materials Database"}, "values": {"filled_shells": {"Cu 3d": {"electrons_per_atom": 9.6, "centre_eV": -1.36, "lower_mark_eV": -3.2, "upper_mark_eV": -0.6}, "In 5s": {"electrons_per_atom": 0.5, "centre_eV": -6.89, "lower_mark_eV": -7.5, "upper_mark_eV": -3.6}, "In 5p": {"electrons_per_atom": 0.7, "centre_eV": -5.21, "lower_mark_eV": -7.0, "upper_mark_eV": -2.4}, "Ga 4s": {"electrons_per_atom": 0.6, "centre_eV": -7.45, "lower_mark_eV": -8.0, "upper_mark_eV": -4.0}, "Ga 4p": {"electrons_per_atom": 0.8, "centre_eV": -5.33, "lower_mark_eV": -6.8, "upper_mark_eV": -2.5}, "O 2p": {"electrons_per_atom": 5.0, "centre_eV": -4.66, "lower_mark_eV": -7.2, "upper_mark_eV": -2.3}}, "shares_within_0.3_eV_of_the_valence_band_top_percent": {"Cu 3d": 73, "O 2p": 13, "the rest": 13}, "shares_within_0.3_eV_of_the_conduction_band_bottom_percent": {"Cu 3d": 27, "In 5s": 18, "Ga 4s": 9, "O 2p": 5, "In 5p": 1, "the rest": 40}, "shares_of_the_highest_filled_state_percent": {"Cu 3d": 71, "O 2p": 17, "the rest": 11}, "shares_of_the_lowest_empty_state_percent": {"Cu 3d": 31, "In 5s": 18, "Ga 4s": 9, "O 2p": 1, "the rest": 41}}, "ground_state": {"method": "r²SCAN", "program": "our DFT code", "energy_above_hull_meV_per_atom": 66, "magnetic_order": "none"}, "notes_on_the_results": {"notes": ["The rest of the states lies in shells that aren't named, such as most elements' outer s, or in no orbital, as between the atoms. At the conduction-band bottom it is so large that the named shells are a poor description. Most metals' empty p shells aren't projected on, so their neighbours' counts and shares take in part of that weight."]}, "run_times": {"this_property": ["Our DFT code, r²SCAN single point with density of states (8 atoms, 363 k-points, 2,000-point k-mesh for the density of states): 7 s on 16 vCPUs (Intel Xeon)."]}}